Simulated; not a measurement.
{"formula": "CdSe", "space_group": "Fm-3m", "property": "orbital make-up of the electronic states", "method": {"name": "r²SCAN, with Löwdin's projections of the states", "program": "our DFT code", "known_error": "In our tests on 61 crystals, our DFT code and VASP agreed within 0.05 eV on a centre and 1 point on a share nine times in ten, but another choice of orbitals often changes a share by 10 to 60% of itself, and typically moves a centre by 0.1 eV, or by 0.3 for an early metal's d and 0.7 for a metal's p."}, "notes": ["Our DFT code projects the states on free atoms' orbitals, made orthogonal by Löwdin's method, and our own script averages over energy, so counts and shares are approximate.", "A shell's centre is the mean energy of the middle 80% of its filled states, over all its element's atoms, and its marks are the means around their 10% and 90% points. Its count includes its share of the bonds, so a formally empty shell has one too.", "In our tests against measurement (in arXiv:1505.05245 and arXiv:2007.11150), r²SCAN put the d states of Zn and Cd 1.6 to 3.2 eV too high.", "Energies are from the Fermi level, and states are counted down to −17 eV. A shell may have gaps between its marks, so its centre is a mean and needn't be a level. Weight in a distant band can pull a mark far out, and the centre too.", "Densities of states are of both spins, and are converged to about 5%, except beside narrow peaks and in dips. Those at the Fermi level are averaged over about 0.1 eV, so beside a steep edge they take in its tail.", "The rest of the states lies in shells that aren't named, such as most elements' outer s, or in no orbital, as between the atoms. Most metals' empty p shells aren't projected on, so their neighbours' counts and shares take in part of that weight.", "These states are calculated without spin–orbit coupling, which would split Se 4p.", "The remaining notes are on the crystal's structure and ground state.", "A real form can lie above another if it is made at high pressure or temperature. DFT can also misrank two forms, as r²SCAN puts rutile above anatase, and hcp Co above bcc."], "caution": "The crystal's structure or ground state is in some doubt; see the notes after the results.", "values": {"filled_shells": {"Cd 4d": {"electrons_per_atom": 10.0, "centre_eV": -8.3, "lower_mark_eV": -8.5, "upper_mark_eV": -8.0}, "Se 4p": {"electrons_per_atom": 5.2, "centre_eV": -2.26, "lower_mark_eV": -4.9, "upper_mark_eV": -0.5}}, "states_at_the_fermi_level_per_eV_per_atom": 0.039, "mean_states_per_eV_per_atom_in_ranges_from_the_fermi_level": {"−1.5 to 0 eV": 0.68, "−0.3 to 0 eV": 0.45, "0 to 0.3 eV": 0.015, "0 to 1.5 eV": 0.055}, "shares_at_the_fermi_level_percent": {"Se 4p": 89, "Cd 4d": 5, "the rest": 6}, "states_at_the_fermi_level_per_eV_per_atom_of_its_element": {"Cd 4d": 0.004, "Se 4p": 0.069}}, "structure": {"cell": {"a": 5.686}, "sites": [["Cd", "4a", 0, 0, 0], ["Se", "4b", 0.5, 0.5, 0.5]], "relaxed_in": "r²SCAN", "starting_structure": "a calculated one from the Materials Project"}, "ground_state": {"method": "r²SCAN", "program": "our DFT code", "energy_above_hull_meV_per_atom": 104, "magnetic_order": "none"}, "notes_on_the_results": {"notes": ["Within 1.5 eV of the Fermi level the density of states, per eV and atom and averaged over about 0.1 eV, is highest (0.77) at −0.85 eV. Within 1.5 eV of the Fermi level it is lowest (0.013) at +0.10 eV.", "The remaining notes are on the crystal's structure and ground state.", "The crystal lies 104 meV per atom above another structure of this formula, a measured one (COD 9016056) in space group P6_3mc.", "The ground state's bands, in r²SCAN, touch or overlap only slightly, and that functional can close a real gap."]}, "run_times": {"this_property": ["Our DFT code, r²SCAN single point with density of states (2 atoms, 11×11×11 k-mesh, 20×20×20 k-mesh for the density of states): 3 s on 4 vCPUs (AMD EPYC)."]}}